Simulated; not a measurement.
{"molecule": "Ru(N2)", "what": "The cross section and rate for the ionisation of (dinitrogen)ruthenium by electrons, with its polarisability, in the gas", "formula": "N2Ru", "ligands": {"N2": "dinitrogen"}, "about": "Each species is calculated as one molecule in vacuum, in its lowest form found. Molecules are chosen to fill series, and some have never been made.", "series": ["The ions of M(N2), in the gas", "The ions of RuL (L neutral), in the gas", "The ions of Ru(CO)ₙ(N2), in the gas"], "method": {"structure": "The lowest form found of the neutral, a triplet, from starts that the learned potential OrbMol-v2 proposed. It was relaxed in ωB97X-D3(BJ), in PySCF.", "cross_section": "The binary-encounter-Bethe (BEB) model of Kim and Rudd (Phys. Rev. A 50, 3954), a formula with no fitted constant, on the binding and kinetic energies of Hartree–Fock orbitals from PySCF 2.15.1. Those are in def2-TZVP. The level with the largest share (92%) of the orbital that ωB97X-D3(BJ)'s ion lacks is moved to ωB97M-V's vertical ionisation energy, as is any that lies above that, and the others keep Hartree–Fock's energies, which are often too deep. The rates depend strongly on those levels, so they're rougher than the peak. It's the total over all the ions that a collision gives, but leaves out excitation followed by autoionisation. Orbitals of like energies are listed together. Atoms beyond Ne have that basis uncontracted, and SBKJC core potentials, after Huo and Kim (Chem. Phys. Lett. 319, 576). Ionisation from those cores is left out.", "on_G₀W₀'s_levels": "The same sum, on ωB97X-D3(BJ)'s orbitals in that basis, with their binding energies from PySCF's G₀W₀ (density-fitted, by analytic continuation), and with no level moved. Each estimates a band of the photoelectron spectrum, without spin–orbit coupling, though beyond about 20 eV a real band often breaks up into satellites. Levels that DFT puts deeper than 40 eV only keep DFT's energies, and are marked so. A level's make-up is Löwdin's, in the free atoms' orbitals. Each spin has levels of its own, which only roughly stand for the ion's multiplets.", "dipole_and_polarisability": "ωB97M-V without its VV10 term, in PySCF, with all electrons in x2c-TZVPPall and diffuse functions. The polarisability is the electronic part alone, from the dipole in small static fields."}, "checks_against_measurements": ["On 1 measured peak cross section of a transition metal's compound, BEB on Hartree–Fock's levels is off by 0.30 Å² (2.0%), but that is too few to judge. BEB on G₀W₀'s levels is off by 9.7%.", "The rates, and the cross sections away from the peak, aren't checked.", "On 23 measured first photoelectron bands of transition metals' compounds (mostly closed shells), G₀W₀ is off by a mean of 0.25 eV (2.6%) and at most 0.7 eV, which passes the limit of 5% that was set beforehand. Their deeper levels aren't checked.", "On 16 measured polarisabilities (of hydrides, halides, three metallocenes and OsO4), ωB97M-V is off by a mean of 0.31 Å³ (3.6%), which passes the limit of 6% that was set beforehand, as do its trends. It had no case like this one, so this counts as unchecked."], "vertical_ionisation_energy_eV": {"ωB97M-V": 7.15, "PBE0-D3(BJ)": 7.29, "r²SCAN-D4": 7.49, "B2GP-PLYP-D3(BJ)": 7.34, "CCSD(T)": 7.17}, "Hartree–Fock_orbitals_[binding_eV,kinetic_eV,electrons]": [[7.4, 58.7, 2], [7.8, 64.0, 1, "moved to the ionisation energy"], [8.1, 53.6, 1], [9.0, 64.4, 3], [10.0, 65.8, 1], [16.4, 43.7, 4], [16.8, 56.1, 1], [17.2, 56.7, 1], [21.8, 63.2, 2], [39.0, 68.5, 2], [54.9, 59.5, 3], [59.0, 59.1, 3], [82.5, 36.9, 1], [85.7, 36.7, 1], [426.0, 602.1, 4]], "BEB_cross_section_Å²": {"8 eV": 0.178, "10 eV": 1.03, "12 eV": 2.07, "15 eV": 3.38, "20 eV": 5.27, "30 eV": 7.85, "50 eV": 9.84, "70 eV": 10.3, "100 eV": 10.1, "200 eV": 8.18, "500 eV": 4.94, "1000 eV": 3.02}, "its_peak": {"eV": 74, "Å²": 10.3}, "BEB_rate_coefficient_for_Maxwellian_electrons_m³_per_s": {"kT = 2 eV": {"value": 1.1e-15, "with_the_methods'_highest_and_lowest_ionisation_energies": [1e-15, 1.1e-15]}, "kT = 3 eV": {"value": 5.5e-15, "with_the_methods'_highest_and_lowest_ionisation_energies": [5.2e-15, 5.5e-15]}, "kT = 5 eV": {"value": 2.4e-14, "with_the_methods'_highest_and_lowest_ionisation_energies": [2.3e-14, 2.4e-14]}, "kT = 10 eV": {"value": 9e-14, "with_the_methods'_highest_and_lowest_ionisation_energies": [8.8e-14, 9e-14]}}, "on_G₀W₀'s_levels": {"G₀W₀_levels_[binding_eV,kinetic_eV,electrons,make-up]": [[6.7, 63.3, 1, "100% Ru 4d"], [7.1, 60.4, 2, "85% Ru 4d"], [7.4, 51.4, 1, "67% Ru 4d, 23% Ru 5s"], [7.7, 63.9, 1, "100% Ru 4d"], [7.9, 62.7, 2, "89% Ru 4d"], [8.4, 65.3, 1, "100% Ru 4d"], [14.6, 56.8, 2, "59% N 2p, 31% N 2s"], [15.2, 45.4, 4, "94% N 2p"], [18.9, 63.7, 2, "46% N 2s, 42% N 2p"], [33.1, 69.7, 2, "68% N 2s, 28% N 2p"], [49.9, 59.9, 3, "99% Ru 4p", "DFT's"], [51.6, 59.8, 3, "99% Ru 4p", "DFT's"], [74.2, 37.2, 2, "99% Ru 4s", "DFT's"], [394.1, 601.3, 4, "100% N 1s", "DFT's"]], "BEB_cross_section_Å²": {"8 eV": 0.378, "10 eV": 1.7, "12 eV": 2.93, "15 eV": 4.42, "20 eV": 6.72, "30 eV": 9.58, "50 eV": 11.6, "70 eV": 12.0, "100 eV": 11.7, "200 eV": 9.38, "500 eV": 5.6, "1000 eV": 3.42}, "its_peak": {"eV": 70, "Å²": 12.0}, "BEB_rate_coefficient_for_Maxwellian_electrons_m³_per_s": {"kT = 2 eV": 1.7e-15, "kT = 3 eV": 7.9e-15, "kT = 5 eV": 3.2e-14, "kT = 10 eV": 1.1e-13}, "agreement": "Its first level, at 6.73 eV, is 6% below ωB97M-V's vertical ionisation energy without its spin–orbit shift. Its peak is 17% above that on Hartree–Fock's levels, and its rate at kT = 3 eV is 43% above theirs."}, "in_ωB97M-V": {"dipole_moment_D": 2.82, "mean_polarisability_Å³": 8.52}, "atoms_in_ωB97X-D3(BJ)_Å": "Ru 0.000 0.000 0.000; N -1.103 -1.485 -0.301; N -1.756 -2.365 -0.480", "run_times": ["ωB97X-D3(BJ) relaxations of a neutral species, with its vibrations, and its single points in four functionals and with spin–orbit coupling, and its ions at that structure, its Hartree–Fock orbitals and its dipole in small fields, in PySCF (3 atoms): 555 s on 4 vCPUs (Intel Xeon).", "ωB97X-D3(BJ) single points of a neutral and its cation, with the neutral's Hartree–Fock orbitals and G0W0 levels, in PySCF (3 atoms): 32 s on 4 vCPUs (Intel Xeon)."]}